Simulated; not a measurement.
{"formula": "In6Ga5Sn", "space_group": "C2/m", "property": "electric field gradients and quadrupole couplings", "method": {"name": "r²SCAN", "program": "dft", "known_error": "In our tests on 74 crystals, 83 quadrupole couplings of various elements lay typically 10% from the measured ones, and within 25% four times in five, though small ones can be far off."}, "notes": ["The gradients are for atoms at rest. Vzz is the tensor's principal value of largest size. A coupling is the size of eQVzz/h, for the isotope's tabulated quadrupole moment Q (Stone, IAEA, INDC(NDS)-0833, 2021). A site's number counts its element's sites in the structure's order.", "Spin–orbit coupling is left out, which can move the gradients at and beside In and Sn. In our tests it moved some heavy elements' by next to nothing, and Bi's in Bi₂Se₃ by over half.", "The remaining notes are on the crystal's structure and ground state.", "r²SCAN puts grey tin, the reference for Sn, about 0.1 eV per atom too far below white tin, the metal (against the real difference in Mehl et al., arXiv:2010.07168). So a metal's formation energy can be about 0.1 eV too high for each Sn atom, as our fit to measured intermetallics also finds, with a wide scatter. That changes its energy above the hull only where elemental Sn is a competing phase."], "caution": "Some of these results are doubtful; see the notes after them.", "values": {"sites": {"In1": {"Vzz_1e21_V_per_m2": -7.36, "asymmetry": 0.1, "isotope": "115In", "quadrupole_coupling_size_MHz": 137, "highest_NQR_line_MHz": 22.9}, "In2": {"Vzz_1e21_V_per_m2": -8.49, "asymmetry": 0.35, "isotope": "115In", "quadrupole_coupling_size_MHz": 158, "highest_NQR_line_MHz": 26.1}, "Ga1": {"Vzz_1e21_V_per_m2": 5.68, "asymmetry": 0.75, "Vzz_axis": "along a", "isotope": "69Ga", "quadrupole_coupling_size_MHz": 23.5, "highest_NQR_line_MHz": 12.8}, "Ga2": {"Vzz_1e21_V_per_m2": 3.86, "asymmetry": 0.04, "Vzz_axis": "along a", "isotope": "69Ga", "quadrupole_coupling_size_MHz": 16.0, "highest_NQR_line_MHz": 7.98}, "Ga3": {"Vzz_1e21_V_per_m2": -5.05, "asymmetry": 0.73, "Vzz_axis": "at 33° to its shortest bond (to In)", "isotope": "69Ga", "quadrupole_coupling_size_MHz": 20.9, "highest_NQR_line_MHz": 11.3}, "Sn": {"Vzz_1e21_V_per_m2": -11.3, "asymmetry": 0.51}}}, "structure": {"cell": {"a": 6.486, "b": 10.788, "c": 8.28, "beta": 103.45}, "sites": [["In", "4i", 0.1943, 0, 0.7208], ["In", "8j", 0.2243, 0.1818, 0.2221], ["Ga", "2a", 0, 0, 0], ["Ga", "4g", 0, 0.3759, 0], ["Ga", "4h", 0, 0.2032, 0.5], ["Sn", "2d", 0, 0.5, 0.5]], "relaxed_in": "r²SCAN", "starting_structure": "a calculated one from the Alexandria database"}, "ground_state": {"method": "r²SCAN", "program": "dft", "energy_above_hull_meV_per_atom": 76, "magnetic_order": "none"}, "notes_on_the_results": {"notes": ["At Ga1, a coarser mesh of k-points changes the gradient by 6%.", "By Löwdin's projections, Ga1's p orbital along the axis of Vzz holds 0.56 electrons, and the two across it 0.70 each on average; Ga2's p orbital along the axis of Vzz holds 0.60 electrons, and the two across it 0.68 each on average; Ga3's p orbital along the axis of Vzz holds 0.72 electrons, and the two across it 0.60 each on average. These counts move charge from anions to cations, so they compare only between sites with like neighbours, and to about 0.03 electron. In our tests an imbalance of under 0.2 electron followed the gradient poorly.", "At In1, In2 and Sn, a coarser mesh of k-points may change the gradient by up to a quarter, or by 0.04 × 10²¹ V/m² where it is small."]}, "run_times": {"this_property": ["r²SCAN single point with electric field gradients, 2 runs (12 atoms): 15 s (360 k-points) and 25 s (700 k-points) on 16 vCPUs (AMD EPYC).", "r²SCAN single point (12 atoms, 360 k-points): 23 s on 16 vCPUs (AMD EPYC).", "Together these used 17 vCPU-minutes."]}}